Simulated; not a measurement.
{"formula": "Zr2InN", "space_group": "P6_3/mmc", "property": "surface energy and work function", "of": {"face": "(0 0 0 1)", "terminations": ["Zr, with N at 1.25 Å beneath it as cut", "In, with Zr at 2.48 Å beneath it as cut"]}, "method": {"name": "r²SCAN on a slab", "program": "dft", "known_error": "In our r²SCAN tests, work functions were 0.2 eV too low on average and up to 0.7 (37 faces of 16 crystals), and five elements' mean surface energies within 21% of measurement; compounds' are untested."}, "notes": ["The surface stress is rough: in our test on one face of a metal, it went from 0.8 to 1.9 N/m with the mesh and the thickness.", "The cut breaks 32.0 Zr–In (3.12 Å) bonds per nm², for the two new faces together.", "The slab's two sides differ, so its energy and stress are their means, and any pair of numbers is in the order of the terminations.", "The slab is bare and stoichiometric. A learned potential (PET-OMat) chose its cut and starting positions, from which r²SCAN relaxed it, with its middle held. A reconstruction may have been missed, and no other thickness was tried."], "values": {"mean_surface_energy_J_per_m2": 1.86, "work_function_eV": [4.49, 4.02], "mean_tensile_surface_stress_averaged_over_directions_N_per_m": 1.7, "outer_atoms_move_out_from_slab_middle_A": [{"Zr": -0.04}, {"In": 0.04}]}, "structure": {"cell": {"a": 3.29, "c": 14.915}, "sites": [["Zr", "4f", "1/3", "2/3", 0.5839], ["In", "2c", "1/3", "2/3", 0.25], ["N", "2a", 0, 0, 0]], "relaxed_in": "r²SCAN", "starting_structure": "a calculated one from the Materials Project", "slab": {"atoms": 8, "thickness_A": 14.9, "surface_cell": {"a": 3.29, "b": 3.29, "gamma": 120.0}}}, "ground_state": {"method": "r²SCAN", "program": "dft", "energy_above_hull_meV_per_atom": 0, "magnetic_order": "none"}, "run_times": {"this_property": ["The learned potential PET-OMat, first guess at the structure, which DFT may not use (8 atoms): 11 s on 4 vCPUs (AMD EPYC).", "The learned potential PET-OMat, screening and relaxations of candidate slabs, 3 runs (at most 112 atoms): from 44 s (1 face) to 4.3 min (13 faces) on 16 vCPUs, summing to 5.8 min.", "r²SCAN relaxation in a fixed cell (8 atoms, 121 k-points, cell with vacuum, 4 steps): 45 s on 4 vCPUs (AMD EPYC).", "r²SCAN relaxation in a fixed cell, 4 runs (cell with vacuum, 6 steps): from 2.6 min (32 atoms, 33 k-points) to 15 min (64 atoms, 22 k-points) on 16 vCPUs (AMD EPYC), summing to 29 min.", "r²SCAN single point, 4 runs (8 atoms): from 6 s (1,445 k-points) to 56 s (1,632 k-points) on 4 vCPUs (AMD EPYC), summing to 1.8 min.", "r²SCAN single point, 5 runs: from 59 s (16 atoms, 816 k-points) to 3.7 min (64 atoms, 34 k-points, cell with vacuum) on 16 vCPUs (AMD EPYC), summing to 8.8 min.", "Together these used 12 vCPU-hours.", "These runs were for 5 cuts of its faces together."]}}